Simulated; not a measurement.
{"formula": "CaPdO3", "space_group": "Pnma", "property": "effective masses", "method": {"name": "r²SCAN without spin–orbit coupling or phonons, as the bare bands' conductivity masses, averaged over each edge's carriers at 300 K", "program": "The DFT code and BoltzTraP2 26.3.1"}, "notes": ["A carrier's mass is the harmonic mean over directions.", "The distance to the next band is the least at one k-point, among the states within 0.1 eV of the edge.", "Coordinates of k are in the reciprocal axes of the conventional cell."], "caution": "Some of these results are doubtful; see the notes after them.", "structure": {"cell": {"a": 5.606, "b": 7.647, "c": 5.333}, "sites": [["Ca", "4c", 0.0685, 0.25, 0.4796], ["Pd", "4a", 0, 0, 0], ["O", "4c", 0.4616, 0.25, 0.6095], ["O", "8d", 0.1975, 0.5547, 0.6907]], "relaxed_in": "r²SCAN", "starting_structure": "a calculated one from the Open Quantum Materials Database"}, "values": {"electron_mass_mₑ": 2.0, "electron_masses_by_direction_mₑ": {"along c": 1.3, "along a": 1.6, "along b": 9.9}, "electron_density_of_states_mass_mₑ": 2.9, "effective_density_of_conduction_states_at_300_K_per_cm3": 1.3e+20, "conduction_bottom_at": "Γ", "distance_to_the_next_conduction_band_eV": 0.0, "hole_mass_mₑ": 2.5, "hole_masses_by_direction_mₑ": {"along a": 1.6, "along c": 2.5, "along b": 6.5}, "hole_density_of_states_mass_mₑ": 6.0, "effective_density_of_valence_states_at_300_K_per_cm3": 3.7e+20, "valence_top_at": "zone-boundary point k = (0.5, 0, 0.5)", "distance_to_the_next_valence_band_eV": 0.0}, "ground_state": {"method": "r²SCAN", "program": "dft", "energy_above_hull_meV_per_atom": 41, "magnetic_order": "none"}, "notes_on_the_results": {"notes": ["Two bands meet at the valence top, to within 5 meV.", "The gap of these bands, 0.56 eV, is well under HSE06's with spin–orbit coupling, 1.56, so their edges may be other states than the real ones, or have other shapes.", "The remaining notes are on the crystal's structure and ground state.", "The crystal lies 41 meV per atom above another structure of this formula, one built by analogy with a form of CaRhO₃, in space group P2_1/m.", "In our tests on compounds of Rh, Ir, Pd, Pt or Au with oxygen or a halogen, so narrow a gap in r²SCAN was typically 45 to 65% narrower than HSE06's, which may itself be too wide."], "on_the_method": {"known_error": "These bands' gap is far from HSE06's, which our tests don't cover, and a light band's mass can then be off by a factor of two or more."}}, "run_times": {"this_property": ["r²SCAN single point with band energies, 6 runs (20 atoms, 96 k-points): from 8 s (bands at 54 k-points) to 15 s (bands at 257 k-points) on 16 vCPUs (AMD EPYC), summing to 71 s.", "r²SCAN single point with band energies (20 atoms, 96 k-points, bands at 1 k-point): 15 s on 4 vCPUs (AMD EPYC).", "BoltzTraP2, band interpolation and Boltzmann transport (20 atoms, 10 bands, 581 irreducible k-points): 21 s on 4 vCPUs (AMD EPYC).", "Together these used 21 vCPU-minutes."]}}